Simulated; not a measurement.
{"formula": "Co3O4", "space_group": "Fd-3m", "property": "the electronic and static permittivities, Born charges and optical vibrations at Γ", "method": {"name": "the dielectric response, starting from the crystal as relaxed in r²SCANh", "program": "our DFT code", "run_in": "PBEsol+U", "as_run": ["Perturbation theory here doesn't take r²SCANh with spin, so the crystal was relaxed again in PBEsol+U, with a U of 3.32 eV on Co. Its cell is then 0.1% larger, and its gap on the k-mesh is 1.94 eV."], "in_general": "Perturbation theory gives the electronic permittivity and Born charges, without dispersion corrections. Where it can't take the ground state's functional, the crystal is relaxed in another. Harmonic vibrations give the ions' part. Against measurements, r²SCAN's electronic permittivity was typically 5% off (HSE06's 2%), at worst 31% high or 66% low, and the top frequency 3%. Across 120 crystals, r²SCAN's static permittivity was typically 4% off below 20, and 21% above. Our DFT code gives the electrons' response and force constants. A repeat uses VASP. Our own scripts take slopes where VASP gives only forces or Berry phases, impose symmetry and sum rules, find the modes, and apply Gonze and Lee's formulas.", "caveats": ["In our tests on other crystals, without a U, PBEsol's electronic permittivity was typically 10% above measurement, and more at narrow gaps."]}, "notes": ["Our DFT code calculated the response to a field and the vibrations at Γ by perturbation theory in PBEsol+U, for the relaxed crystal, in its magnetic order and averaged over that order's domains."], "structure": {"origin_choice": 2, "cell": {"a": 8.04}, "sites": [["Co", "8a", 0.125, 0.125, 0.125], ["Co", "16d", 0.5, 0.5, 0.5], ["O", "32e", 0.2638, 0.2638, 0.2638]], "relaxed_in": "r²SCANh", "starting_structure": "a measured one from the Crystallography Open Database"}, "values": {"electronic_permittivity": 8.13, "static_permittivity": 11.1, "refractive_index": 2.852, "birefringence": 0, "lowest_optical_vibration_at_Γ_in_cm⁻¹": 197, "highest_vibration_at_Γ_without_the_longitudinal_shift_in_cm⁻¹": 697, "highest_vibration_at_Γ_with_the_longitudinal_shift_in_cm⁻¹": 699}, "notes_on_the_results": {"notes": ["Perturbation theory here doesn't take r²SCANh with spin, so the crystal was relaxed again in PBEsol+U, with a U of 3.32 eV on Co. Its cell is then 0.1% larger, and its gap on the k-mesh is 1.94 eV. In our tests on other crystals, without a U, PBEsol's electronic permittivity was typically 10% above measurement, and more at narrow gaps.", "Electronic permittivity ε∞, with the ions held: 8.13. Well below the gap and above the vibrations, the mean gives a refractive index of 2.852.", "Born charges in e, as means over directions: Co1 +2.37, Co2 +2.33 (principal values +1.73, +1.73 and +3.53), O −1.76.", "Static permittivity, with the ions free and the cell held: 11.1. Of the 2.99 that the ions add to the mean, 1.65 comes from the vibration at 580 cm⁻¹ (kinetic energy 69% O and 31% Co), 0.72 from that at 222 cm⁻¹ (88% Co and 12% O) and 0.45 from that at 665 cm⁻¹ (85% O and 15% Co). The polar vibrations' mean frequency, weighted by what each adds and taken over inverse squares, is 372 cm⁻¹.", "Optical vibrations at Γ, without the longitudinal shift, in cm⁻¹: 197 (×3), 222* (×3), 240 (×3), 368 (×2), 394* (×3), 470 (×3), 478, 502 (×2), 529 (×2), 534 (×3), 539 (×3), 580* (×3), 624 (×3), 665* (×3), 681, 697. Those marked * are infrared-active. The lowest one's kinetic energy is 93% Co, and the highest one's 100% O. With the field that a long polar wave brings, the highest frequency in any direction is 699 cm⁻¹, and that vibration's kinetic energy is 78% O and 22% Co."]}, "run_times": {"this_calculation": ["Our DFT code, PBEsol+U single point, 2 runs (28 atoms, 32 k-points, spin-polarised): 34 to 37 s each on 4 vCPUs (Intel Xeon).", "Our DFT code, PBEsol+U single point (28 atoms, 196 k-points, spin-polarised): 32 s on 16 vCPUs (Intel Xeon).", "Our DFT code, PBEsol+U search for the lowest filling of the orbitals (28 atoms, 16 k-points, spin-polarised, light settings): 88 s on 4 vCPUs (Intel Xeon).", "Our DFT code, PBEsol+U relaxation (28 atoms, 32 k-points, spin-polarised, 4 steps): 41 s on 16 vCPUs (Intel Xeon).", "Our DFT code, PBEsol+U single point with band energies, 3 runs (28 atoms, 196 k-points, spin-polarised): from 19 s (bands at 19 k-points) to 47 s (bands at 35 k-points) on 16 vCPUs (AMD EPYC), summing to 89 s.", "Our DFT code, PBEsol+U DFPT Γ-point phonons, permittivity and Born charges with their ground state (28 atoms, 64 k-points, 128-point k-mesh for the field's response in a reduced basis, spin-polarised): 46 min on 16 vCPUs (Intel Xeon).", "Together these used 13 vCPU-hours."]}}